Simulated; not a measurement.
{"formula": "Ti4Ni2O", "space_group": "Fd-3m", "property": "pair of antisites", "of": {"defect": "Ni and Ti on each other's sites", "charge": 0}, "method": {"name": "r²SCAN supercell, relaxed in a fixed cell", "program": "dft", "known_error": "It wasn't checked against measurement; in seven tests a larger cell changed it by up to 0.34 eV, and may change it by more where the two atoms aren't neighbours or leave their sites."}, "notes": ["Two nearby atoms of unlike elements, from among Ni and Ti, were exchanged in a ferromagnetic supercell of 112 atoms that repeats every 11.3 Å, and all atoms were relaxed in the fixed cell.", "An element's sites are numbered in the order in which the structure lists them.", "The remaining notes are on the crystal's structure and ground state.", "r²SCAN can give a metal moments that are too large, or that the real one lacks, and can choose the wrong order."], "values": {"energy_to_exchange_two_nearby_atoms_eV": 1.57}, "structure": {"origin_choice": 2, "cell": {"a": 11.285}, "sites": [["Ti", "16c", 0, 0, 0], ["Ti", "48f", 0.4416, 0.125, 0.125], ["Ni", "32e", 0.207, 0.207, 0.207], ["O", "16d", 0.5, 0.5, 0.5]], "relaxed_in": "r²SCAN", "starting_structure": "a measured one from the Crystallography Open Database"}, "ground_state": {"method": "r²SCAN", "program": "dft", "energy_above_hull_meV_per_atom": 0, "magnetic_order": "ferromagnetic"}, "notes_on_the_results": {"notes": ["The cheapest pair is Ni–Ti1 (2.43 Å), whose exchange takes 1.57 eV.", "The mean distance to the atoms that were nearest to each site goes from 2.58 to 2.62 Å with Ti on Ni's site (4 Ni and 5 Ti, which end at 2.40 to 2.77 Å) and from 2.43 to 2.41 Å with Ni on Ti1's site (1 Ti and 5 Ni).", "The exchanged atoms' moments: Ni −0.2 μB, against +0.4 on its own site. Each is counted in a sphere whose size follows the atom's shortest bond, so part of a change can come from that. It changes the crystal's net moment by −9.48 μB.", "A learned potential (PET-OMat) gave DFT its first guess, and found no other low minimum by pushing the atoms around this pair, leaving aside any in which it goes back. Further pairs were relaxed only with that potential, which puts Ni–Ti2 (2.69 Å) and Ni–Ti2 (2.95 Å) higher, though it can misrank them."]}, "run_times": {"this_property": ["Choice of a supercell: 2 s on 16 vCPUs (AMD EPYC).", "The learned potential PET-OMat, relaxations of a supercell with an antisite pair (112 atoms, 3 defect positions): 46 s on 16 vCPUs (Intel Xeon).", "r²SCAN relaxation in a fixed cell, 3 runs (112 atoms, 3×3×3 k-mesh, spin-polarised): from 2.2 h (4 steps) to 3.4 h (5 steps) on 16 vCPUs (AMD EPYC), summing to 8.0 h.", "r²SCAN single point, 6 runs (spin-polarised): from 16 s (28 atoms, 108 k-points) to 9.8 min (112 atoms, 3×3×3 k-mesh) on 16 vCPUs (AMD EPYC), summing to 39 min.", "r²SCAN single point (112 atoms, 5×5×5 k-mesh, spin-polarised): 14 min on 32 vCPUs (AMD EPYC).", "Together these used 146 vCPU-hours.", "Its runs, timed or not, include those on the perfect crystal."]}}